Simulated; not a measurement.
{"formula": "Hg3AsS4Cl", "space_group": "P6_3mc", "property": "relaxed structure and ground state", "method": {"name": "BLYP", "program": "dft", "in_general": "The crystal is relaxed with density functional theory in a plane-wave PAW code, using BLYP, a GGA functional, with spin. DFT starts from a learned potential's guess (PET-MAD or PET-OMat) where that lies near the starting structure, and from the starting structure too where the guess goes far. A few collinear magnetic orders are tried wherever a moment survives, and the relaxation keeps the starting symmetry unless such an order lowers it. All this is at 0 K, for perfectly ordered crystals, without zero-point energy, spin–orbit coupling, a Hubbard U or long-range dispersion forces."}, "values": {"volume_Å3_per_atom": 52.76, "density_g_per_cm3": 2.94, "formation_energy_eV_per_atom": -0.131, "band_gap_eV": 1.85, "least_direct_gap_eV": 1.85, "magnetic_order": "none"}, "structure": {"cell": {"a": 7.709, "c": 18.452}, "sites": [["Hg", "6c", 0.4996, 0.5004, 0], ["As", "2a", 0, 0, -0.0051], ["S", "2b", "1/3", "2/3", 0.0659], ["S", "6c", 0.1512, 0.8488, 0.4318], ["Cl", "2b", "1/3", "2/3", 0.5989]], "relaxed_in": "BLYP", "starting_structure": "a measured one from the Crystallography Open Database", "before_relaxation": {"space_group": "P6_3mc", "cell": {"a": 7.431, "c": 9.003}, "sites": [["Hg", "6c", 0.4959, 0.5041, 0], ["As", "2a", 0, 0, 0.0227], ["S", "2b", "1/3", "2/3", 0.1387], ["S", "6c", 0.1486, 0.8514, 0.3859], ["Cl", "2b", "1/3", "2/3", 0.7193]]}}, "measured": ["The calculation began from the structure of COD 4321633 (Inorganic Chemistry, 2000, doi:10.1021/ic0003527)."], "notes_on_the_results": {"notes": ["Relaxed Hg₃AsS₄Cl: space group P6_3mc, 18 atoms in the primitive cell, 52.76 Å³ per atom, 2.94 g/cm³", "Neighbours: Hg has 3 S (1 at 2.53 and 2 at 2.65 Å) and 1 Cl at 2.88 Å [HgS₃Cl, with angles of 90, 105, 112 and 124°]. As has 3 S at 2.33 Å [AsS₃ trigonal pyramid]. S1 has 3 Hg at 2.53 Å. S2 has 1 As at 2.33 Å and 2 Hg at 2.65 Å. Cl has 3 Hg at 2.88 Å. The shortest Hg–Hg distance is 3.85 Å.", "The strongest bonds, judged by their lengths, form layers, and the shortest contact between those is S–S at 7.18 Å.", "DFT ends in this structure from a learned potential's guess, which lay near the starting structure.", "Formation energy: −0.131 eV per atom, from solid Hg (space group R-3m), grey As (space group R-3m), orthorhombic S₈ (space group Fddd) and Cl₂ molecules.", "Magnetism: no moments survive from a start with parallel spins.", "Band gap (BLYP): 1.85 eV, direct, at Γ."]}, "run_times": {"this_calculation": ["The learned potential PET-MAD, first guess at the structure, which DFT may not use (18 atoms): 10 s on 4 vCPUs (AMD EPYC).", "BLYP single point (18 atoms, 3×3×3 k-mesh, spin-polarised): 18 s on 4 vCPUs (AMD EPYC).", "BLYP relaxation, 2 runs (18 atoms): 20 s (18 k-points, 2 steps) and 3.1 min (3×3×3 k-mesh, 31 steps) on 4 vCPUs (AMD EPYC).", "BLYP relaxation (18 atoms, 50 k-points, 2 steps): 12 s on 16 vCPUs (AMD EPYC).", "BLYP single point with band energies (18 atoms, 18 k-points, bands at 34 k-points): 16 s on 16 vCPUs (AMD EPYC).", "BLYP single point with band energies (18 atoms, 18 k-points, bands at 3 k-points): 17 s on 4 vCPUs (AMD EPYC).", "Together these used 24 vCPU-minutes."]}}